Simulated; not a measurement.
{"formula": "TlEuBr3", "space_group": "Cmcm", "property": "band gap", "method": {"name": "HSE06, without phonons or spin–orbit coupling", "program": "our DFT code", "known_error": "In our tests on three rock-salt chalcogenides of divalent europium, HSE06's gap was 1 to 1.5 eV narrower than the measured one, and we have no test on its other compounds."}, "notes": ["With divalent europium this gap depends on the code: VASP's is usually about 0.3 eV narrower than our DFT code's.", "Spin–orbit coupling, which is left out, may narrow this gap.", "In our tests on 202 insulators with thallium, it took 0.15 eV off the gap in the median, and up to 1.0.", "HSE06 with spin–orbit coupling isn't set up here for magnets.", "Coordinates of k are in the reciprocal axes of the conventional cell.", "The remaining notes are on the crystal's structure and ground state.", "r²SCAN can make the volume of a compound of divalent Eu 5% too small.", "r²SCAN puts europium's filled 4f states too high, so the real gap may be much wider than r²SCAN's.", "The ground state's two gaps alone don't show whether spin–orbit coupling has inverted the bands.", "r²SCAN+rVV10 can choose the wrong magnetic order, or give one to a crystal that really has none."], "caution": "The crystal's structure or ground state is in some doubt; see the notes after the results.", "values": {"band_gap_eV": 2.62, "gap_type": "direct", "valence_top_at": "zone-boundary point k = (0, 1, 0)", "conduction_bottom_at": "zone-boundary point k = (0, 1, 0)", "least_direct_gap_eV": 2.62, "band_gap_with_spin_orbit_eV": null}, "structure": {"cell": {"a": 4.388, "b": 13.955, "c": 11.072}, "sites": [["Tl", "4c", 0, 0.2509, 0.25], ["Eu", "4a", 0, 0, 0], ["Br", "4c", 0, 0.9233, 0.25], ["Br", "8f", 0, 0.359, 0.5549]], "relaxed_in": "r²SCAN+rVV10", "starting_structure": "a calculated one, made by putting other elements into a structure from the Materials Project or the Crystallography Open Database and relaxing it with the learned potential PET-OMat"}, "ground_state": {"method": "r²SCAN+rVV10", "program": "our DFT code", "energy_above_hull_meV_per_atom": 32, "band_gap_eV": 0.64, "band_gap_with_spin_orbit_eV": 0.22, "magnetic_order": "ferromagnetic", "kind_of_order_is_decided_in_this_method": false}, "notes_on_the_results": {"notes": ["Both edges belong to the majority spin.", "The valence bands are as high at Γ, to within 0.01 eV.", "The remaining notes are on the crystal's structure and ground state.", "The magnetic order is undecided, since the lowest states are too close to rank with confidence.", "The gap depends on the order: in r²SCAN+rVV10 and on the same k-points, another state, with opposed spins and no net moment, has a gap that is 0.09 eV wider."]}, "run_times": {"this_property": ["Our DFT code, HSE06 single point with band energies (10 atoms, 24 k-points, bands at 4 k-points, spin-polarised): 28 s on 16 vCPUs (Intel Xeon)."]}}